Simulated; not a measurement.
{"material": "amorphous SiO₂/largely crystalline HfO₂ with an oxide layer of 75% Ti and 25% Te", "family": "dipole layers between amorphous silica and largely crystalline hafnia", "design": {"dopant": "Ti", "codopant": "Te", "share": 25}, "added_cations_1e14_per_cm2": {"Te": 1.81, "Ti": 5.44}, "method": "Learned potentials made this structure. NEP89 quenched the two films, and PET-MAD relaxed them, and then, with every mass set to 25 u, melted the middle of the stack at 5000 K, held it at 3200 K for 4.5 ps, cooled it to 1400 K in 9 ps and then to 100 K, and relaxed it. r²SCAN at 500 eV (PAW, Γ point, dipole correction) then relaxed it for up to 12 steps, towards 0.12 eV/Å. Atoms tagged 0 stayed where the potentials put them, and those tagged 2 moved as one body. The undoped stacks' and crystalline oxides' values were calculated beforehand in the DFT code, with the same PAW files. A threshold shift is the vacuum step of a blank, which is the same stack with a layer of HfO₂, less this stack's.", "check_against_measurements": "This method missed its check: for six elements, differences between mean shifts were 0.32 V off, where 0.25 was allowed and predicting no change gives 0.44. That supports a large change's direction, and not its size. The other quantities are unchecked. No measured shift was compared for Te. Measured with Ti alone, in other stacks: about +0.25 V for 1 nm of its oxide (Maeng et al., Applied Physics Letters 96, 082905, 2010).", "limits": "There is no silicon channel, gate metal or fixed charge, and the layer was put at the interface by hand. The potentials have no explicit long-range electrostatics. PET-MAD's energies favour large dipoles more than r²SCAN's do, so it probably exaggerates differences between layers. The slab's free faces can set its gap. The melt's height is fixed by an assumed volume for each oxide, which the added thickness mostly repeats.", "note": "This is one small glass. Its step scatters from glass to glass by 0.6 to 1.2 V, depending on the layer, so only the mean of many is a prediction. A state's shares are as the DFT code divides it among the atoms, and another division would give other shares.", "zero_of_the_shifts": "The blank only adds HfO₂ to HfO₂, which should shift nothing, yet its vacuum step lies 0.26 ± 0.05 V from that of the stack with no layer, for an unknown cause. So the zero of these shifts is unsure by about that much, and those from the blank were mostly more negative than the measured ones.", "threshold_shift_of_all_cells_V": {"mean": -0.373, "standard_error": 0.063, "cells": 126, "mean_from_the_stack_with_no_layer": -0.104}, "r2SCAN": {"vacuum_step_hafnia_less_silica_eV": -1.367, "slab_gap_eV": 3.414, "highest_filled_state_shares": {"Si": 0.0, "O": 0.95, "Hf": 0.05, "Te": 0.0, "Ti": 0.0}, "lowest_empty_state_shares": {"Si": 0.01, "O": 0.23, "Hf": 0.01, "Te": 0.12, "Ti": 0.63}, "threshold_shift_V": -0.141, "largest_force_left_eV_per_angstrom": 0.12, "dopants": {"Te": {"effective_coordination_number": 3.21, "oxygen_bond_angstrom": 1.917, "share_of_its_oxygens_on_Si": 0.29, "share_of_its_oxygens_on_Hf": 0.43}, "Ti": {"effective_coordination_number": 4.45, "oxygen_bond_angstrom": 1.872, "share_of_its_oxygens_on_Si": 0.35, "share_of_its_oxygens_on_Hf": 0.39}}, "Si_O_Si_bridges": 41, "oxygens_on_one_Si": 14, "O_O_bonds": 0}, "structure_from_the_learned_potentials": {"cell_angstrom": [10.5, 10.5, 29.0], "elements": "Si O O O O O O Si O Si O O Si O Si Si O O O O O O O Si O Si Si Si O Si O O Si O Si O O O Si Si O O O O O O Si Si O O O O O O Si Si O O O O O Si Si O O O O Si O Si O Si O Hf Hf O Hf Hf Hf O O Hf Hf O O Hf Hf O Hf O O O O O O O Hf O Hf Hf O O O Hf O O O O O O Hf O O Hf O O O Hf O O O Hf O O O Hf O Hf O O O O O O O Hf Hf O Hf Hf O O O O O Te O O O O O Ti Ti Ti O O Ti O O O O Ti Te O O Ti O O", "tags": "000101010101000101100110101010011100000101101001111000110010110010111110122221212221221211212122211112212211221111111222222112211121212112212111111111111111111111111111", "positions_angstrom": [[4.192, 7.309, 6.139], [10.113, 2.678, 6.815], [5.676, 0.878, 5.017], [3.967, 4.782, 12.094], [7.445, 2.252, 6.523], [3.314, 1.021, 15.288], [2.158, 2.069, 6.294], [6.372, 7.876, 11.703], [2.629, 6.923, 5.912], [0.846, 4.487, 15.779], [1.363, 6.406, 8.24], [2.025, 5.521, 10.57], [7.486, 5.762, 8.474], [6.693, 7.176, 8.361], [5.198, 10.013, 5.836], [8.915, 0.25, 9.528], [8.448, 8.192, 6.273], [7.697, 4.998, 9.878], [9.012, 10.27, 13.618], [10.499, 6.681, 5.872], [5.989, 3.708, 5.15], [3.552, 2.859, 10.375], [1.454, 9.979, 11.839], [3.377, 1.341, 7.09], [1.155, 8.005, 10.137], [1.363, 6.176, 6.612], [0.31, 2.385, 17.816], [5.959, 2.256, 5.9], [3.918, 10.106, 13.014], [1.162, 3.162, 6.976], [6.44, 9.789, 6.858], [8.8, 4.78, 12.378], [0.956, 6.446, 9.792], [9.602, 8.796, 11.577], [8.837, 1.728, 7.12], [5.156, 6.067, 5.78], [8.263, 9.516, 8.676], [6.666, 4.734, 7.52], [5.213, 7.354, 8.978], [9.322, 3.646, 13.442], [4.788, 8.552, 5.233], [5.564, 7.11, 12.868], [4.499, 6.112, 9.808], [4.737, 2.256, 7.0], [8.354, 0.469, 11.03], [1.644, 3.34, 8.531], [6.424, 5.077, 5.926], [8.47, 9.815, 12.182], [2.436, 2.63, 12.804], [1.188, 1.826, 10.636], [10.351, 4.187, 14.543], [8.926, 6.031, 7.79], [8.643, 1.626, 8.728], [3.774, 10.405, 6.506], [3.722, 3.159, 11.952], [8.596, 5.69, 11.053], [4.245, 7.67, 7.737], [7.83, 5.786, 5.425], [5.568, 8.282, 10.313], [1.404, 4.589, 6.289], [7.685, 6.96, 11.398], [0.44, 9.271, 10.774], [8.938, 6.659, 6.28], [8.978, 0.225, 6.508], [9.996, 2.439, 12.643], [2.813, 1.052, 8.587], [3.174, 7.432, 11.818], [2.281, 2.252, 9.557], [10.475, 10.297, 9.616], [3.483, 6.0, 11.093], [10.013, 6.008, 10.362], [8.029, 9.513, 7.066], [6.988, 9.226, 12.334], [9.579, 1.659, 23.556], [4.331, 9.492, 22.455], [0.832, 8.053, 23.979], [6.08, 1.657, 23.556], [3.952, 4.082, 16.66], [9.579, 6.908, 23.555], [2.326, 3.888, 15.589], [2.581, 8.375, 22.162], [7.829, 9.495, 22.458], [2.58, 6.905, 23.552], [0.558, 9.819, 20.412], [0.827, 5.612, 23.922], [0.83, 4.241, 22.453], [9.753, 5.947, 19.902], [7.825, 5.615, 23.928], [3.057, 2.699, 19.586], [2.525, 10.046, 18.69], [7.831, 2.807, 23.982], [6.104, 9.145, 18.451], [6.08, 3.127, 22.167], [6.02, 0.471, 14.946], [7.831, 8.056, 23.983], [4.329, 8.053, 23.981], [7.828, 4.245, 22.456], [9.768, 7.312, 18.34], [0.876, 8.755, 18.738], [6.059, 0.35, 19.856], [3.432, 2.13, 17.671], [2.58, 3.125, 22.161], [4.328, 2.804, 23.981], [8.138, 8.597, 18.472], [7.825, 0.366, 23.931], [9.568, 0.406, 21.971], [9.227, 2.142, 18.187], [5.933, 4.272, 18.204], [0.832, 2.803, 23.98], [2.576, 0.401, 21.97], [2.588, 5.897, 19.797], [7.968, 9.711, 20.239], [4.521, 9.583, 20.383], [2.267, 7.447, 15.961], [4.138, 4.381, 20.405], [3.992, 6.06, 16.117], [6.482, 5.57, 14.999], [0.83, 9.491, 22.454], [9.579, 8.38, 22.167], [6.075, 0.404, 21.971], [0.827, 0.362, 23.923], [4.33, 4.242, 22.454], [2.577, 5.651, 21.969], [4.683, 1.781, 20.003], [7.922, 4.404, 20.124], [6.08, 6.905, 23.555], [6.074, 5.654, 21.969], [6.08, 5.558, 19.797], [0.789, 4.641, 20.246], [7.57, 6.86, 19.498], [4.33, 0.362, 23.926], [4.487, 6.831, 19.588], [6.081, 8.378, 22.167], [7.682, 1.707, 20.197], [9.568, 5.655, 21.97], [7.361, 2.807, 18.604], [9.599, 0.697, 19.915], [9.58, 3.129, 22.167], [2.58, 1.656, 23.554], [4.092, 8.698, 18.677], [4.33, 5.611, 23.925], [0.242, 3.888, 17.19], [0.956, 2.066, 19.315], [2.482, 7.393, 18.125], [1.067, 8.456, 14.134], [6.281, 4.074, 13.874], [7.877, 9.383, 16.646], [0.938, 7.144, 20.147], [0.9, 6.089, 15.922], [4.207, 9.685, 16.886], [1.418, 9.196, 16.584], [6.197, 9.963, 16.466], [4.57, 1.012, 14.039], [5.212, 7.0, 14.731], [4.942, 2.343, 12.659], [9.724, 9.941, 18.356], [1.056, 1.524, 12.443], [3.465, 7.845, 14.409], [0.973, 0.669, 14.146], [2.825, 4.479, 18.368], [6.447, 1.184, 17.913], [2.705, 0.511, 16.945], [10.436, 9.845, 14.943], [5.932, 8.261, 15.599], [5.205, 3.219, 15.196], [2.707, 8.791, 12.933], [0.945, 1.307, 16.819], [7.955, 3.198, 14.271]]}, "structure_after_r2SCAN": {"cell_angstrom": [10.5, 10.5, 29.0], "elements": "Si O O O O O O Si O Si O O Si O Si Si O O O O O O O Si O Si Si Si O Si O O Si O Si O O O Si Si O O O O O O Si Si O O O O O O Si Si O O O O O Si Si O O O O Si O Si O Si O Hf Hf O Hf Hf Hf O O Hf Hf O O Hf Hf O Hf O O O O O O O Hf O Hf Hf O O O Hf O O O O O O Hf O O Hf O O O Hf O O O Hf O O O Hf O Hf O O O O O O O Hf Hf O Hf Hf O O O O O Te O O O O O Ti Ti Ti O O Ti O O O O Ti Te O O Ti O O", "tags": "000101010101000101100110101010011100000101101001111000110010110010111110122221212221221211212122211112212211221111111222222112211121212112212111111111111111111111111111", "positions_angstrom": [[4.192, 7.309, 6.139], [10.113, 2.678, 6.815], [5.676, 0.878, 5.017], [3.999, 4.891, 12.101], [7.445, 2.252, 6.523], [3.534, 1.411, 15.149], [2.158, 2.069, 6.294], [6.419, 7.988, 11.646], [2.629, 6.923, 5.912], [1.16, 4.932, 15.658], [1.363, 6.406, 8.24], [2.034, 5.607, 10.604], [7.486, 5.762, 8.474], [6.693, 7.176, 8.361], [5.198, 10.013, 5.836], [8.941, 0.254, 9.509], [8.448, 8.192, 6.273], [7.728, 5.032, 9.894], [9.196, 10.382, 13.547], [10.499, 6.681, 5.872], [5.989, 3.708, 5.15], [3.59, 2.912, 10.361], [1.494, 10.07, 11.824], [3.377, 1.341, 7.09], [1.243, 8.086, 10.103], [1.363, 6.176, 6.612], [0.573, 2.884, 17.724], [5.959, 2.256, 5.9], [4.022, 10.316, 12.801], [1.162, 3.162, 6.976], [6.44, 9.789, 6.858], [8.898, 4.971, 12.377], [0.991, 6.527, 9.786], [9.675, 8.834, 11.551], [8.837, 1.728, 7.12], [5.156, 6.067, 5.78], [8.263, 9.516, 8.676], [6.666, 4.734, 7.52], [5.213, 7.354, 8.978], [9.556, 3.957, 13.484], [4.788, 8.552, 5.233], [5.613, 7.24, 12.822], [4.507, 6.142, 9.826], [4.737, 2.256, 7.0], [8.422, 0.514, 11.015], [1.644, 3.34, 8.531], [6.424, 5.077, 5.926], [8.567, 9.873, 12.168], [2.515, 2.726, 12.776], [1.22, 1.879, 10.648], [10.695, 4.633, 14.391], [8.926, 6.031, 7.79], [8.643, 1.626, 8.728], [3.774, 10.405, 6.506], [3.792, 3.28, 11.927], [8.635, 5.8, 11.013], [4.245, 7.67, 7.737], [7.83, 5.786, 5.425], [5.574, 8.348, 10.275], [1.404, 4.589, 6.289], [7.709, 7.063, 11.317], [0.506, 9.339, 10.751], [8.938, 6.659, 6.28], [8.978, 0.225, 6.508], [10.112, 2.659, 12.742], [2.813, 1.052, 8.587], [3.218, 7.524, 11.831], [2.314, 2.276, 9.557], [10.51, 10.333, 9.577], [3.494, 6.087, 11.112], [10.032, 6.131, 10.312], [8.029, 9.513, 7.066], [7.07, 9.307, 12.326], [9.85, 2.286, 23.482], [4.603, 10.12, 22.381], [1.104, 8.681, 23.905], [6.352, 2.285, 23.482], [4.218, 4.515, 16.654], [9.85, 7.536, 23.48], [2.646, 4.345, 15.487], [2.852, 9.003, 22.088], [8.1, 10.123, 22.384], [2.852, 7.532, 23.478], [0.824, 10.407, 20.33], [1.098, 6.24, 23.847], [1.102, 4.869, 22.379], [9.994, 6.494, 19.835], [8.097, 6.242, 23.854], [3.295, 3.248, 19.553], [2.777, 10.568, 18.582], [8.103, 3.435, 23.908], [6.355, 9.733, 18.361], [6.352, 3.755, 22.092], [6.227, 0.81, 14.768], [8.103, 8.684, 23.908], [4.601, 8.681, 23.906], [8.1, 4.872, 22.382], [10.011, 7.863, 18.282], [1.118, 9.293, 18.685], [6.32, 0.955, 19.768], [3.659, 2.624, 17.609], [2.852, 3.753, 22.087], [4.6, 3.432, 23.906], [8.38, 9.159, 18.406], [8.097, 0.993, 23.856], [9.84, 1.033, 21.897], [9.493, 2.661, 18.093], [6.189, 4.827, 18.157], [1.104, 3.431, 23.906], [2.847, 1.028, 21.896], [2.85, 6.454, 19.721], [8.221, 10.307, 20.165], [4.787, 10.183, 20.305], [2.558, 7.888, 15.946], [4.399, 4.969, 20.336], [4.282, 6.51, 16.088], [6.808, 5.989, 14.923], [1.102, 10.119, 22.38], [9.85, 9.007, 22.093], [6.347, 1.032, 21.896], [1.098, 0.99, 23.849], [4.602, 4.87, 22.379], [2.848, 6.278, 21.895], [4.932, 2.373, 19.947], [8.223, 5.023, 20.052], [6.352, 7.533, 23.481], [6.346, 6.282, 21.894], [6.337, 6.126, 19.729], [1.05, 5.208, 20.175], [7.79, 7.455, 19.421], [4.602, 0.99, 23.852], [4.757, 7.402, 19.524], [6.353, 9.006, 22.093], [7.939, 2.321, 20.112], [9.839, 6.282, 21.895], [7.639, 3.372, 18.492], [9.848, 1.26, 19.832], [9.851, 3.757, 22.093], [2.852, 2.283, 23.479], [4.363, 9.252, 18.629], [4.601, 6.239, 23.851], [0.518, 4.358, 17.055], [1.205, 2.606, 19.233], [2.752, 7.911, 18.077], [1.284, 8.642, 14.127], [6.581, 4.405, 13.96], [8.118, 9.879, 16.553], [1.198, 7.707, 20.081], [1.209, 6.524, 15.872], [4.441, 10.121, 16.776], [1.631, 9.646, 16.496], [6.411, 10.37, 16.327], [4.715, 1.153, 13.85], [5.448, 7.354, 14.708], [5.057, 2.555, 12.64], [9.973, 10.486, 18.277], [1.104, 1.66, 12.459], [3.727, 8.268, 14.38], [1.11, 0.818, 14.177], [3.073, 4.986, 18.321], [6.702, 1.769, 17.847], [2.933, 1.011, 16.837], [10.598, 9.968, 14.927], [6.204, 8.658, 15.518], [5.559, 3.667, 15.341], [2.828, 8.965, 12.859], [1.207, 1.794, 16.744], [8.265, 3.627, 14.475]]}, "run_times": ["melt and quench of 2 cells with the learned potential PET-MAD, 64 runs (168 atoms): 2,744 to 5,994 s each on 4 vCPUs (AMD EPYC, Intel Xeon).", "r²SCAN relaxation, 128 runs (168 atoms): 97 to 1,153 s each on 16 vCPUs (AMD EPYC, Intel Xeon).", "HSE06 single point, 4 runs (168 atoms): 422 to 689 s each on 16 vCPUs (AMD EPYC, Intel Xeon)."]}